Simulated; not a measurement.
{"formula": "Li2FeF5", "space_group": "C2/c", "property": "band gap", "method": {"name": "HSE06, without phonons or spin–orbit coupling", "program": "dft", "known_error": "In our tests on 44 magnetic insulators of 3d metals, HSE06 missed the measured gap, mostly an edge of absorption, by 0.7 eV on average, and was usually too wide."}, "notes": ["Whether the gap is direct is judged in the zone of the magnetic cell, which is twice as large as the crystal's primitive cell and folds its bands.", "Excitations within a partly filled d shell can absorb light far below this gap.", "The remaining notes are on the crystal's structure and ground state.", "r²SCAN+U can choose the wrong magnetic order, or give one to a crystal that really has none."], "structure": {"cell": {"a": 9.975, "b": 5.054, "c": 7.14, "beta": 111.65}, "sites": [["Li", "8f", 0.1362, 0.4818, 0.2304], ["Fe", "4a", 0, 0, 0], ["F", "4e", 0, 0.819, 0.25], ["F", "8f", 0.0821, 0.3247, 0.4508], ["F", "8f", 0.185, 0.1471, 0.1481]], "relaxed_in": "r²SCAN+U (U = 2.5 eV on Fe)", "starting_structure": "a calculated one from the Materials Project"}, "values": {"band_gap_eV": 4.96, "gap_type": "indirect, but nearly direct", "least_direct_gap_eV": 4.98, "sizes_of_the_largest_moments_within_atomic_spheres_μB": {"Fe": 4.09, "F": 0.1}}, "ground_state": {"method": "r²SCAN+U", "program": "dft", "energy_above_hull_meV_per_atom": 8, "band_gap_eV": 3.63, "magnetic_order": "antiferromagnetic"}, "run_times": {"this_property": ["HSE06 single point with band energies (32 atoms, 18 k-points, bands at 7 k-points, spin-polarised): 57 s on 16 vCPUs (Intel Xeon)."]}}